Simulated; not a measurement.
{"formula": "Mn3Pd3Pt2", "space_group": "Cmmm", "property": "Bader charges", "method": {"name": "r²SCAN, with Bader's analysis of the density", "program": "our DFT code", "known_error": "In our tests on over 100 crystals, our DFT code's and VASP's mean charges of an element differed by 0.01 e in the median, and by about 0.3 e at most, in perchlorates, where our DFT code's match a calculation with all the electrons."}, "notes": ["Sites are numbered by element in the order of the structure's list, and are given only where an element's atoms differ by 0.05 e or more.", "A Bader charge is not an oxidation state: in a salt it's usually smaller, and in an alloy it also counts how the atoms share the space.", "Our own script averages the atoms' charges, and gives any maximum of the density on a bond between two like atoms of a non-metal or metalloid to those atoms.", "Electrons between the atoms, as in an electride, count as an atom's unless the density has a maximum there.", "The values leave out spin–orbit coupling.", "The remaining notes are on the crystal's structure and ground state.", "r²SCAN can give a metal moments that are too large, or that the real one lacks, and can choose the wrong order.", "r²SCAN's large moments on Mn made several metals' volumes over 5% too large in our tests."], "structure": {"cell": {"a": 7.539, "b": 7.908, "c": 3.972}, "sites": [["Mn", "2a", 0, 0, 0], ["Mn", "4j", 0, 0.2642, 0.5], ["Pd", "2b", 0.5, 0, 0], ["Pd", "4e", 0.25, 0.25, 0], ["Pt", "4h", 0.2346, 0, 0.5]], "relaxed_in": "r²SCAN", "starting_structure": "a calculated one from the Open Quantum Materials Database"}, "values": {"mean_charges_e": {"Mn": 0.95, "Pd": -0.36, "Pt": -0.88}, "charges_of_unlike_sites_e": {"Pd1": -0.27, "Pd2": -0.4}, "mean_basin_volumes_Å3": {"Mn": 10.6, "Pd": 16.0, "Pt": 19.3}}, "ground_state": {"method": "r²SCAN", "program": "our DFT code", "energy_above_hull_meV_per_atom": 6, "magnetic_order": "ferrimagnetic"}, "run_times": {"this_property": ["Our DFT code, r²SCAN single point with Bader charges (8 atoms, 800 k-points, spin-polarised): 45 s on 16 vCPUs (AMD EPYC)."]}}